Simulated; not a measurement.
{"formula": "C4H10Cl2NOP", "space_group": "P2_1/c", "property": "effective masses", "method": {"name": "r²SCAN+rVV10 without spin–orbit coupling or phonons, as the bare bands' conductivity masses, averaged over each edge's carriers at 300 K", "program": "The DFT code and BoltzTraP2 26.3.1"}, "notes": ["A carrier's mass is the harmonic mean over directions.", "The distance to the next band is the least at one k-point, among the states within 0.1 eV of the edge.", "A density-of-states mass gives the effective density of states at 300 K, and can lie under the conductivity mass where a band isn't parabolic.", "Values are capped at 50 mₑ. A heavier mass is only rough, and the interpolation's noise can make it far too light.", "Coordinates of k are in the reciprocal axes of the conventional cell.", "The remaining notes are on the crystal's structure and ground state.", "In a crystal of molecules, the gap in r²SCAN+rVV10 was typically 35 to 45% narrower than by G₀W₀ in our tests."], "structure": {"cell": {"a": 8.177, "b": 10.106, "c": 10.807, "beta": 113.36}, "sites": [["C", "4e", 0.1143, 0.099, 0.1289], ["C", "4e", 0.1263, 0.1923, 0.7568], ["C", "4e", 0.2173, 0.1755, 0.2583], ["C", "4e", 0.2329, 0.0938, 0.3813], ["H", "4e", 0.0212, 0.5801, 0.3796], ["H", "4e", -0.0082, 0.2094, 0.7513], ["H", "4e", 0.1068, 0.1557, 0.0407], ["H", "4e", 0.1169, 0.1332, 0.6695], ["H", "4e", 0.1001, 0.0701, 0.376], ["H", "4e", 0.1777, 0.004, 0.1286], ["H", "4e", 0.2007, 0.1356, 0.848], ["H", "4e", 0.303, 0.0011, 0.3847], ["H", "4e", 0.305, 0.1481, 0.4745], ["H", "4e", 0.4221, 0.1905, 0.7583], ["P", "4e", 0.4528, 0.6116, 0.2415], ["O", "4e", 0.4856, 0.0301, 0.7318], ["N", "4e", 0.3991, 0.2108, 0.2665], ["Cl", "4e", 0.2169, 0.6725, 0.098], ["Cl", "4e", 0.4082, 0.6538, 0.4096]], "relaxed_in": "r²SCAN+rVV10", "starting_structure": "a measured one from the Crystallography Open Database"}, "values": {"electron_mass_mₑ": 18, "electron_masses_by_direction_mₑ": {"along c": 9.0, "along b": 24, "normal to the bc plane": "over 50"}, "electron_density_of_states_mass_mₑ": 15, "effective_density_of_conduction_states_at_300_K_per_cm3": 1.4e+21, "conduction_bottom_at": "near k = (0.35, 0, −0.17)", "distance_to_the_next_conduction_band_eV": 0.0, "hole_mass_mₑ": 4.4, "hole_masses_by_direction_mₑ": {"along a": 2.1, "normal to the ab plane": 8.7, "along b": 11}, "hole_density_of_states_mass_mₑ": 4.3, "effective_density_of_valence_states_at_300_K_per_cm3": 2.3e+20, "valence_top_at": "zone-boundary point k = (0.5, 0, 0)", "distance_to_the_next_valence_band_eV": 0.0}, "ground_state": {"method": "r²SCAN+rVV10", "program": "dft", "energy_above_hull_meV_per_atom": 101, "magnetic_order": "none"}, "notes_on_the_results": {"notes": ["The conduction band comes within 0.02 eV of its bottom at the zone-boundary point k = (0.5, 0, 0) too.", "Electrons, whose edge lies at a point near k = (0.35, 0, −0.17): 9.02 mₑ along c, 23.9 along b and 55 normal to the bc plane, with a harmonic mean of 17.6. Their band comes within 0.02 eV of that edge at the zone-boundary point k = (0.5, 0, 0), where the gap counts as direct. Their density-of-states mass, with all bands and valleys, is 14.5 mₑ. At the edge's own wavevector, the next band lies 0.07 eV higher. Among the states within 0.1 eV of the edge, that vertical distance falls to zero.", "The remaining notes are on the crystal's structure and ground state.", "Its volume ends 6% smaller than in the measured structure from which it began. The calculation leaves out thermal and zero-point expansion."], "on_the_method": {"known_error": "We have no test on crystals of molecules or on bands as narrow as its electrons' and holes', whose masses depend strongly on the functional, and whose real carriers often hop as small polarons."}}, "run_times": {"this_property": ["r²SCAN+rVV10 single point with band energies, 6 runs (76 atoms, 16 k-points): from 11 s (bands at 1 k-point) to 1.9 min (bands at 320 k-points) on 16 vCPUs (AMD EPYC), summing to 5.5 min.", "BoltzTraP2, band interpolation and Boltzmann transport (76 atoms, 8 bands, 219 irreducible k-points): 3 s on 4 vCPUs (AMD EPYC).", "Together these used 87 vCPU-minutes."]}}